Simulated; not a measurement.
{"formula": "Sr2YInTe5", "space_group": "Cmc2_1", "property": "refractive index and optical absorption", "method": {"name": "r²SCAN+rVV10 by independent particles, moved to HSE06's gap, without excitons, local fields, phonons or spin–orbit coupling", "program": "dft", "known_error": "In our tests on 54 crystals with direct gaps over 1.2 eV, it missed the refractive index measured below the gap by 3% on average, while Abbe numbers were about a quarter too high, and absorption near the edge was often only half the measured."}, "notes": ["If p, d or f levels of Te form a band edge, spin–orbit coupling mixes them, which can shrink the spread between polarisations.", "The onsets share the error of HSE06's gap. In our tests on 150 semiconductors to which it gave 1 to 4 eV, HSE06 missed the measured gap by 0.3 eV on average, and was up to about 1 eV too narrow in ionic ones.", "The remaining notes are on the crystal's structure and ground state.", "The gap in r²SCAN+rVV10 is typically 20 to 30% too narrow, by our tests.", "With spin–orbit coupling a gap in r²SCAN+rVV10 is usually too narrow, so it needn't be nearer the real one than the gap without."], "caution": "Some of these results are doubtful; see the notes after them.", "values": {"refractive_index_at_long_wavelengths": 2.8, "electronic_permittivity": 7.83, "refractive_index_at_589_nm": 3.2, "refractive_index_at_589_nm_by_polarisation": {"along a": 3.19, "along b": 3.01, "along c": 3.41}, "birefringence_at_long_wavelengths": 0.177, "birefringence_at_589_nm": 0.4, "abbe_number": null, "onset_of_direct_absorption_at_1_per_μm_eV": 1.65, "onset_above_band_gap_eV": 0.06, "onset_of_direct_absorption_at_10_per_μm_eV": 2.61, "direct_absorption_at_589_nm_per_μm": 3.9, "efficiency_of_an_ideal_solar_cell_0.5_μm_thick_by_direct_absorption_percent": 27.8}, "structure": {"cell": {"a": 4.44, "b": 19.789, "c": 13.909}, "sites": [["Sr", "4a", 0, 0.1178, 0], ["Sr", "4a", 0, 0.1302, 0.3611], ["Y", "4a", 0, 0.209, 0.6591], ["In", "4a", 0, 0.4447, 0.2423], ["Te", "4a", 0, 0.0482, 0.6212], ["Te", "4a", 0, 0.2898, 0.0095], ["Te", "4a", 0, 0.3095, 0.3176], ["Te", "4a", 0, 0.3602, 0.6778], ["Te", "4a", 0, 0.495, 0.9175]], "relaxed_in": "r²SCAN+rVV10", "starting_structure": "a calculated one from the Alexandria database"}, "ground_state": {"method": "r²SCAN+rVV10", "program": "dft", "energy_above_hull_meV_per_atom": 12, "magnetic_order": "none"}, "notes_on_the_results": {"notes": ["Every transition is moved up by 0.33 eV, which makes the least direct gap 1.59 eV, as in HSE06. That is also its band gap.", "The transition across r²SCAN+rVV10's least direct gap, at Γ, is allowed: its Kane energy 2|p|²/m is 1.56 eV, as a mean over polarisations (0.00 along a, 1.5 along b and 3.2 along c). That is summed over the 2 transitions within about 0.03 eV of the lowest. Another strong transition lies only 0.04 eV higher, and isn't counted.", "Some polarisation reaches 1 per μm at 1.62 eV, and at 1.77 eV all of them do, a spread of 0.15 eV. By axis, it is first reached at 1.65 eV along a, 1.77 eV along b and 1.62 eV along c.", "Up to 9 eV, the mean ε₂, smoothed by 0.1 eV, has peaks of 10 at 3.7 eV and 11 at 5.0 eV.", "Light of 589 nm lies above the direct gap, so the index there is the real part of a complex one, which we haven't tested and which can change fast with the wavelength. The mean index rises by 0.3221 from 656 to 486 nm, for an Abbe number of 6.9, which doesn't count, since the crystal absorbs at or near those wavelengths.", "Sunlight (AM1.5G) offers 25.8 mA/cm² above the band gap of 1.59 eV, of which a film 500 nm thick on a mirror, with no reflection at its front, absorbs 23.4. With only the radiative loss of a perfect absorber with that gap, a film's efficiency would be 27.8%.", "Spin–orbit coupling, which is left out, narrows the least direct gap by 0.25 eV, and may move the onsets by as much. The absorption at 589 nm could then be much stronger."]}, "run_times": {"this_property": ["HSE06 single point with band energies (18 atoms, 24 k-points, bands at 3 k-points): 71 s on 32 vCPUs (Intel Xeon).", "r²SCAN+rVV10 single point with independent-particle optics (18 atoms, 40 k-points, 20-point k-mesh for the optics, 259 bands, k·p interpolation between the k-points): 7.8 min on 4 vCPUs (Intel Xeon).", "r²SCAN+rVV10 single point with independent-particle optics (18 atoms, 40 k-points, 1 k-point for the optics, 60 empty bands): 3.9 min on 4 vCPUs (Intel Xeon).", "Together these used 85 vCPU-minutes."]}}